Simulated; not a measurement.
{"formula": "Rb3Ag2NpBr9", "space_group": "P-3m1", "property": "magnetic ground state among collinear orders", "method": {"name": "r²SCAN+U (U = 1 eV on Np)", "program": "dft", "known_error": "Our tests don't give its error for the magnetic order of a compound of Np or Pu, and it can choose the wrong order, or give one to a crystal that really has none."}, "notes": ["The moments are spins alone, and a site's is that within a sphere whose radius is about 0.4 of its atom's shortest bond.", "The values with spin–orbit coupling rest on a further run, with no atom moved and the spins started along c. All the others leave it out. A small change in an actinide's spin doesn't show that the coupling matters little.", "The moments on neptunium are the spins alone, without the orbital moment, which opposes the spin and is usually as large or larger. The real moments on neptunium, and their order, may be quite different, or they may vanish.", "The nearest spins form triangles, whose three spins can't all be opposed. So a non-collinear order, which this search leaves out, may be lower."], "caution": "Some of these results are doubtful; see the notes after them.", "structure": {"cell": {"a": 7.907, "c": 9.84}, "sites": [["Rb", "1a", 0, 0, 0], ["Rb", "2d", "1/3", "2/3", 0.2693], ["Ag", "2d", "1/3", "2/3", 0.849], ["Np", "1b", 0, 0, 0.5], ["Br", "3e", 0.5, 0, 0], ["Br", "6i", 0.1649, 0.8351, 0.6638]], "relaxed_in": "r²SCAN+U (U = 1 eV on Np)", "starting_structure": "a calculated one from the Alexandria database"}, "values": {"magnetic_order": "antiferromagnetic", "kind_of_order_is_decided_in_this_method": true, "net_moment_μB_per_formula_unit": 0.0, "site_moments_μB": {"Np": [3.07, -3.07]}, "with_spin_orbit": {"sizes_of_spin_moments_μB": {"Np": 2.91}}, "without_it_on_the_same_k_points": {"sizes_of_spin_moments_μB": {"Np": 3.07}}, "list_of_orders": [{"order": "the ground state's order (spins opposed in 2/3 of the Np–Np pairs at 7.91 Å and all at 9.84 Å)", "energy_meV_per_magnetic_atom": -3.5}, {"order": "spins opposed in 2/3 of the Np–Np pairs at 7.91 Å and none at 9.84 Å", "energy_meV_per_magnetic_atom": -3.0}, {"order": "spins opposed in none of the Np–Np pairs at 7.91 Å and all at 9.84 Å", "energy_meV_per_magnetic_atom": -1.0}, {"order": "parallel spins", "energy_meV_per_magnetic_atom": 0}]}, "ground_state": {"method": "r²SCAN+U", "program": "dft", "energy_above_hull_meV_per_atom": 38}, "notes_on_the_results": {"notes": ["By their coarse meshes of k-points, the list's energies can be several meV off.", "Spins are opposed in 2/3 of the Np–Np pairs at 7.91 Å and in all at 9.84 Å. The spins form alternating (011) layers, 5.6 Å apart. With its spins parallel, the net moment is 3.00 μB per formula unit, which counts the spin outside the spheres too.", "This is the lowest state found from four collinear starts. The list's distances and energies, per Np, are from rougher runs with fewer k-points, on the structure relaxed from parallel spins. With the full k-points, and relaxed only where that promised a gain, this state lies 3.4 meV per Np below parallel spins. Relaxing this order promised next to no gain, so its structure is the one to which the parallel start relaxed.", "The electrons with a U may settle in several states, and this is the lowest that a search found in this cell.", "The ground state's band edges weren't searched for again with spin–orbit coupling, so its gap with that may be too wide."]}}